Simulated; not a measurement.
{"series": "the step the N vacancy + H₂ → 2 H on its cations, in a cell of charge +1, at the N vacancy of GaN in a stack of Al₂SiO₅ on GaN(0001), by its depth at interface 1, the Ga face, (0001), of GaN under Al₂SiO₅", "what_changes": "its depth, and with it the local bonds and strain, which differ from site to site", "about": "These values are gathered from the members' own records, and the series may have further members that aren't given here. A pair of members is compared in the methods that have both. The methods disagree on it if two put it in opposite orders, each by more than any stated margin, and it's otherwise too close to tell if one is within that margin. Signs are counted likewise. A percentage is null where the mean size is within the margin. Agreement between methods doesn't show that they're right.", "quantities": [{"quantity": "the barrier from the start, in eV", "methods_and_checks": ["Plane-wave PAW DFT, with waves that fade out about a cutoff of 510 eV and end at 561, the one k-point (¼, ¼, ¼) and 0.01 eV of Gaussian smearing. A learned potential proposed each route, and r²SCAN and HSE06 each relaxed its ends and its elastic band, unless a member's note says otherwise. The other hybrids are single points on HSE06's path, and the other functionals on r²SCAN's. Each member has its own lowest route, so the partner atoms can differ, as well as what the series changes. A route has a start and an end. Each is this route's own local minimum, with the reactants or the products side by side, and their lowest form can lie well under it. Against 10 measured activation energies of H₂'s reaction with dangling bonds and of the H's loss, with zero-point terms, HSE06 was 0.35 eV off on average (16% of their size). That missed our marks, but beat predicting no change between like cases. The others' mean misses were: HISS 0.36 eV (17%), r²SCAN 0.39 eV (18%). At the Si and Ge of a channel, its barriers counted from H₂ in the gas were on average 0.33 eV too low (21%), and its energies to free an H atom 0.48 eV too high (18%). Some of the measured barriers count from H₂ dissolved in the oxide, which could move that first error by 0.1 eV (6%) either way. Those are all in Si, SiGe, SiC or SiO₂, and no other material's, passivant's or step's energy was checked."], "members": [{"member": "at a depth of 1.5 Å (N122, which was bonded to four Ga)", "note": "The two paths differ in whether Ga107–Ga137 changes, so some of the functionals' spread may come from that.", "HSE06": 0.34, "HISS": 0.38, "r²SCAN": 0.26}, {"member": "at a depth of 4.1 Å (N98, which was bonded to four Ga)", "note": "In HSE06 and r²SCAN the start's H₂ is stretched, so it is bound to the site and not free. In HSE06 the path from the start has to climb at least 0.37 eV out of a well past the top, which is more than its barrier. So no rate is given that way. In HSE06 the path passes a well of at least 0.37 eV, so it is more than one step, and only one of its tops was climbed. In r²SCAN the start lies under 0.03 eV below the top, and so is hardly a minimum. In r²SCAN the path from the start has to climb at least 0.26 eV out of a well past the top, which is more than its barrier. So no rate is given that way. In r²SCAN the path passes a well of at least 0.26 eV, so it is more than one step, and only one of its tops was climbed.", "HSE06": 0.06, "HISS": 0.04, "r²SCAN": 0.03}, {"member": "at a depth of 6.7 Å (N61, which was bonded to four Ga)", "note": "In HSE06 and r²SCAN the start's H₂ is stretched, so it is bound to the site and not free. In HSE06 the start lies under 0.03 eV below the top, and so is hardly a minimum. In r²SCAN the start reacted as it relaxed, so it was relaxed again with Ga88–H276, Ga76–H276 and Ga77–H276 held apart, at about a learned potential's distance. It is no minimum, and energies that count from it depend on that distance. In r²SCAN the program warned that the band's barrier is doubtful. In r²SCAN no point of the path is higher than its start, which stands for the top.", "HSE06": 0.0, "HISS": 0.01, "r²SCAN": 0.0}], "agreement": {"margin": 0.05, "all methods": {"on_each_member's_sign": {"agree": 1, "disagree": 0, "too_close_to_tell": 2}, "on_each_pair's_order": {"agree": 2, "disagree": 0, "too_close_to_tell": 1}}, "HISS against HSE06": {"on_each_member's_sign": {"agree": 1, "disagree": 0, "too_close_to_tell": 2}, "on_each_pair's_order": {"agree": 2, "disagree": 0, "too_close_to_tell": 1}, "mean_difference": 0.01, "mean_absolute_difference_as_percent_of_the_mean_size": 17.5, "mean_absolute_difference_in_changes_between_members_as_percent_of_their_mean_size": 17.6}, "r²SCAN against HSE06": {"on_each_member's_sign": {"agree": 1, "disagree": 0, "too_close_to_tell": 2}, "on_each_pair's_order": {"agree": 2, "disagree": 0, "too_close_to_tell": 1}, "mean_difference": -0.0367, "mean_absolute_difference_as_percent_of_the_mean_size": 27.5, "mean_absolute_difference_in_changes_between_members_as_percent_of_their_mean_size": 23.5}}}, {"quantity": "the reverse barrier, in eV", "methods_and_checks": ["Plane-wave PAW DFT, with waves that fade out about a cutoff of 510 eV and end at 561, the one k-point (¼, ¼, ¼) and 0.01 eV of Gaussian smearing. A learned potential proposed each route, and r²SCAN and HSE06 each relaxed its ends and its elastic band, unless a member's note says otherwise. The other hybrids are single points on HSE06's path, and the other functionals on r²SCAN's. Each member has its own lowest route, so the partner atoms can differ, as well as what the series changes. A route has a start and an end. Each is this route's own local minimum, with the reactants or the products side by side, and their lowest form can lie well under it. Against 10 measured activation energies of H₂'s reaction with dangling bonds and of the H's loss, with zero-point terms, HSE06 was 0.35 eV off on average (16% of their size). That missed our marks, but beat predicting no change between like cases. The others' mean misses were: HISS 0.36 eV (17%), r²SCAN 0.39 eV (18%). At the Si and Ge of a channel, its barriers counted from H₂ in the gas were on average 0.33 eV too low (21%), and its energies to free an H atom 0.48 eV too high (18%). Some of the measured barriers count from H₂ dissolved in the oxide, which could move that first error by 0.1 eV (6%) either way. Those are all in Si, SiGe, SiC or SiO₂, and no other material's, passivant's or step's energy was checked."], "members": [{"member": "at a depth of 1.5 Å (N122, which was bonded to four Ga)", "note": "The two paths differ in whether Ga107–Ga137 changes, so some of the functionals' spread may come from that.", "HSE06": 1.66, "HISS": 1.87, "r²SCAN": 1.6}, {"member": "at a depth of 4.1 Å (N98, which was bonded to four Ga)", "note": "In HSE06 and r²SCAN the start's H₂ is stretched, so it is bound to the site and not free. In HSE06 the path from the start has to climb at least 0.37 eV out of a well past the top, which is more than its barrier. So no rate is given that way. In HSE06 the path passes a well of at least 0.37 eV, so it is more than one step, and only one of its tops was climbed. In r²SCAN the start lies under 0.03 eV below the top, and so is hardly a minimum. In r²SCAN the path from the start has to climb at least 0.26 eV out of a well past the top, which is more than its barrier. So no rate is given that way. In r²SCAN the path passes a well of at least 0.26 eV, so it is more than one step, and only one of its tops was climbed.", "HSE06": 1.81, "HISS": 2.04, "r²SCAN": 1.81}, {"member": "at a depth of 6.7 Å (N61, which was bonded to four Ga)", "note": "In HSE06 and r²SCAN the start's H₂ is stretched, so it is bound to the site and not free. In HSE06 the start lies under 0.03 eV below the top, and so is hardly a minimum. In r²SCAN the start reacted as it relaxed, so it was relaxed again with Ga88–H276, Ga76–H276 and Ga77–H276 held apart, at about a learned potential's distance. It is no minimum, and energies that count from it depend on that distance. In r²SCAN the program warned that the band's barrier is doubtful. In r²SCAN no point of the path is higher than its start, which stands for the top.", "HSE06": 1.92, "HISS": 2.12, "r²SCAN": 1.97}], "agreement": {"margin": 0.05, "all methods": {"on_each_member's_sign": {"agree": 3, "disagree": 0}, "on_each_pair's_order": {"agree": 3, "disagree": 0}}, "HISS against HSE06": {"on_each_member's_sign": {"agree": 3, "disagree": 0}, "on_each_pair's_order": {"agree": 3, "disagree": 0}, "mean_difference": 0.213, "mean_absolute_difference_as_percent_of_the_mean_size": 11.9, "mean_absolute_difference_in_changes_between_members_as_percent_of_their_mean_size": 11.5}, "r²SCAN against HSE06": {"on_each_member's_sign": {"agree": 3, "disagree": 0}, "on_each_pair's_order": {"agree": 3, "disagree": 0}, "mean_difference": -0.00333, "mean_absolute_difference_as_percent_of_the_mean_size": 2.0, "mean_absolute_difference_in_changes_between_members_as_percent_of_their_mean_size": 42.3}}}, {"quantity": "the reaction energy, in eV", "methods_and_checks": ["Plane-wave PAW DFT, with waves that fade out about a cutoff of 510 eV and end at 561, the one k-point (¼, ¼, ¼) and 0.01 eV of Gaussian smearing. A learned potential proposed each route, and r²SCAN and HSE06 each relaxed its ends and its elastic band, unless a member's note says otherwise. The other hybrids are single points on HSE06's path, and the other functionals on r²SCAN's. Each member has its own lowest route, so the partner atoms can differ, as well as what the series changes. A route has a start and an end. Each is this route's own local minimum, with the reactants or the products side by side, and their lowest form can lie well under it. Against 10 measured activation energies of H₂'s reaction with dangling bonds and of the H's loss, with zero-point terms, HSE06 was 0.35 eV off on average (16% of their size). That missed our marks, but beat predicting no change between like cases. The others' mean misses were: HISS 0.36 eV (17%), r²SCAN 0.39 eV (18%). At the Si and Ge of a channel, its barriers counted from H₂ in the gas were on average 0.33 eV too low (21%), and its energies to free an H atom 0.48 eV too high (18%). Some of the measured barriers count from H₂ dissolved in the oxide, which could move that first error by 0.1 eV (6%) either way. Those are all in Si, SiGe, SiC or SiO₂, and no other material's, passivant's or step's energy was checked."], "members": [{"member": "at a depth of 1.5 Å (N122, which was bonded to four Ga)", "note": "The two paths differ in whether Ga107–Ga137 changes, so some of the functionals' spread may come from that.", "HSE06": -1.32, "HISS": -1.48, "r²SCAN": -1.34}, {"member": "at a depth of 4.1 Å (N98, which was bonded to four Ga)", "note": "In HSE06 and r²SCAN the start's H₂ is stretched, so it is bound to the site and not free. In HSE06 the path from the start has to climb at least 0.37 eV out of a well past the top, which is more than its barrier. So no rate is given that way. In HSE06 the path passes a well of at least 0.37 eV, so it is more than one step, and only one of its tops was climbed. In r²SCAN the start lies under 0.03 eV below the top, and so is hardly a minimum. In r²SCAN the path from the start has to climb at least 0.26 eV out of a well past the top, which is more than its barrier. So no rate is given that way. In r²SCAN the path passes a well of at least 0.26 eV, so it is more than one step, and only one of its tops was climbed.", "HSE06": -1.75, "HISS": -2.0, "r²SCAN": -1.78}, {"member": "at a depth of 6.7 Å (N61, which was bonded to four Ga)", "note": "In HSE06 and r²SCAN the start's H₂ is stretched, so it is bound to the site and not free. In HSE06 the start lies under 0.03 eV below the top, and so is hardly a minimum. In r²SCAN the start reacted as it relaxed, so it was relaxed again with Ga88–H276, Ga76–H276 and Ga77–H276 held apart, at about a learned potential's distance. It is no minimum, and energies that count from it depend on that distance. In r²SCAN the program warned that the band's barrier is doubtful. In r²SCAN no point of the path is higher than its start, which stands for the top.", "HSE06": -1.92, "HISS": -2.1, "r²SCAN": -1.97}], "agreement": {"margin": 0.05, "all methods": {"on_each_member's_sign": {"agree": 3, "disagree": 0}, "on_each_pair's_order": {"agree": 3, "disagree": 0}}, "HISS against HSE06": {"on_each_member's_sign": {"agree": 3, "disagree": 0}, "on_each_pair's_order": {"agree": 3, "disagree": 0}, "mean_difference": -0.197, "mean_absolute_difference_as_percent_of_the_mean_size": 11.8, "mean_absolute_difference_in_changes_between_members_as_percent_of_their_mean_size": 15.0}, "r²SCAN against HSE06": {"on_each_member's_sign": {"agree": 3, "disagree": 0}, "on_each_pair's_order": {"agree": 3, "disagree": 0}, "mean_difference": -0.0333, "mean_absolute_difference_as_percent_of_the_mean_size": 2.0, "mean_absolute_difference_in_changes_between_members_as_percent_of_their_mean_size": 5.0}}}]}